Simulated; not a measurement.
{"formula": "C10H5F5Fe", "space_group": "P2_1/m", "property": "effective masses", "method": {"name": "r²SCAN+rVV10 without spin–orbit coupling or phonons, as the bare bands' conductivity masses, averaged over each edge's carriers at 300 K", "program": "The DFT code and BoltzTraP2 26.3.1"}, "notes": ["A carrier's mass is the harmonic mean over directions.", "The distance to the next band is the least at one k-point, among the states within 0.1 eV of the edge.", "A density-of-states mass gives the effective density of states at 300 K, and can lie under the conductivity mass where a band isn't parabolic.", "Values are capped at 50 mₑ. A heavier mass is only rough, and the interpolation's noise can make it far too light.", "Coordinates of k are in the reciprocal axes of the conventional cell.", "The remaining notes are on the crystal's structure and ground state.", "In a crystal of molecules, the gap in r²SCAN+rVV10 was typically 35 to 45% narrower than by G₀W₀ in our tests."], "caution": "Some of these results are doubtful; see the notes after them.", "values": {"electron_mass_mₑ": 2.5, "electron_masses_by_direction_mₑ": {"along a": 0.87, "along b": 29, "normal to the ab plane": "over 50"}, "electron_density_of_states_mass_mₑ": 9.3, "effective_density_of_conduction_states_at_300_K_per_cm3": 7.1e+20, "conduction_bottom_at": "near k = (0.5, 0.3, 0)", "distance_to_the_next_conduction_band_eV": 0.0, "hole_mass_mₑ": "over 50", "hole_masses_by_direction_mₑ": {"along a": "over 50", "along b": "over 50", "normal to the ab plane": "over 50"}, "hole_density_of_states_mass_mₑ": 40, "effective_density_of_valence_states_at_300_K_per_cm3": 6.3e+21, "valence_top_at": "zone-boundary point k = (0.5, 0.5, −0.5)", "distance_to_the_next_valence_band_eV": 0.0}, "structure": {"cell": {"a": 6.564, "b": 9.902, "c": 7.163, "beta": 112.49}, "sites": [["Fe", "2e", 0.0109, 0.25, 0.272], ["C", "2e", 0.1744, 0.25, 0.0883], ["C", "2e", 0.6844, 0.25, 0.0889], ["C", "4f", 0.1768, 0.6779, 0.5788], ["C", "4f", 0.2276, 0.1335, 0.2149], ["C", "4f", 0.2628, 0.6334, 0.784], ["C", "4f", 0.314, 0.1783, 0.4193], ["H", "2e", 0.622, 0.25, 0.9258], ["H", "4f", 0.1174, 0.6142, 0.4466], ["H", "4f", 0.279, 0.5298, 0.834], ["F", "2e", 0.1032, 0.25, 0.8869], ["F", "4f", 0.2116, 0.0054, 0.1533], ["F", "4f", 0.3944, 0.1011, 0.5838]], "relaxed_in": "r²SCAN+rVV10", "starting_structure": "a measured one from the Crystallography Open Database"}, "ground_state": {"method": "r²SCAN+rVV10", "program": "dft", "energy_above_hull_meV_per_atom": 483, "magnetic_order": "none"}, "notes_on_the_results": {"notes": ["Electrons, whose edge lies at a point near k = (0.5, 0.3, 0): 0.87 mₑ along a, 29.1 along b and 76 normal to the ab plane, with a harmonic mean of 2.51. Their density-of-states mass, with all bands and valleys, is 9.33 mₑ. At the edge's own wavevector, the next band lies 0.01 eV higher. Among the states within 0.1 eV of the edge, that vertical distance falls to zero.", "The valence band comes within 0.02 eV of its top at a point near k = (0.5, 0.3, 0) too.", "Holes, whose edge lies at the zone-boundary point k = (0.5, 0.5, −0.5): 51 mₑ along a, 280 along b and 420 normal to the ab plane, with a harmonic mean of 120. Their band comes within 0.02 eV of that edge at a point near k = (0.5, 0.3, 0), where the gap counts as direct. Their density-of-states mass, with all bands and valleys, is 39.7 mₑ. Two bands meet at the edge, to within 5 meV.", "HSE06 puts the conduction bottom at Γ, so the electrons' masses may differ from these.", "The remaining notes are on the crystal's structure and ground state.", "Its volume ends 5% smaller than in the measured structure from which it began. The calculation leaves out thermal and zero-point expansion."], "on_the_method": {"known_error": "We have no test on crystals of molecules or on bands as narrow as its holes', whose masses depend strongly on the functional, and whose real carriers often hop as small polarons."}}, "run_times": {"this_property": ["r²SCAN+rVV10 single point with band energies, 6 runs (42 atoms, 24 k-points): from 7 s (bands at 2 k-points) to 37 s (bands at 320 k-points) on 16 vCPUs (AMD EPYC), summing to 2.4 min.", "BoltzTraP2, band interpolation and Boltzmann transport (42 atoms, 9 bands, 501 irreducible k-points): 8 s on 4 vCPUs (AMD EPYC).", "Together these used 39 vCPU-minutes."]}}